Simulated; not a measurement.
{"formula": "In(NO3)3", "space_group": "Cc", "property": "point defect", "of": {"defect": "Pr on In's site"}, "method": {"name": "r²SCAN supercell at one k-point, searched from several starting structures in PBEsol, corrected for its size, and set against HSE06's band edges, with the 4f electrons of Pr held in the core, as many as Pr³⁺ has", "program": "VASP 6.6.1, with our DFT code for the band edges and the permittivity, and pydefect 0.10.1 for the correction", "known_error": "This sort of defect wasn't checked systematically, but donors' levels deeper than 0.1 eV were 0.4 eV from measured ones on average, and anion vacancies' 0.6 eV; any level at which the 4f shell of Pr gains or loses an electron is missing, and so is any charge that needs one; formation energies were 0.5 eV off for Schottky and Frenkel pairs, nearly all in halides, and a like calculation of neutral oxygen vacancies was 0.8 eV off."}, "notes": ["Charges from +2 to −2 were calculated, in a supercell of 104 atoms whose images lie 11.7 Å apart. There, at one mean-value k-point, away from Γ, VASP relaxed 15 defect structures with PBEsol, and then, with r²SCAN, the best at each charge that the defect held. A relaxation stops, often at its first step in the second functional, once it is predicted to gain under 4 meV more in the first or 8 meV in the second, and that gain is counted. One that runs out of steps may have up to 50 meV left. The size correction (after Kumagai and Oba) uses a static permittivity of 4.3 to 5.6 by axis.", "An electron that might trap itself beside it wasn't sought. Only the nearest neighbours are listed, so longer bonds may be left out.", "The remaining notes are on the crystal's structure and ground state.", "The gap in r²SCAN is typically 20 to 30% too narrow, by our tests."], "caution": "Some of these results are doubtful; see the notes after them.", "values": {"stable_charges": null, "transition_levels": null, "formation_energy_with_fermi_level_at_valence_band_top_eV": null, "formation_energy_with_fermi_level_in_mid_gap_eV": null}, "structure": {"cell": {"a": 13.713, "b": 7.641, "c": 8.842, "beta": 122.23}, "sites": [["In", "4a", 0, 0.2292, 0], ["N", "4a", 0.0294, 0.4918, 0.7616], ["N", "4a", 0.2309, 0.162, 0.1845], ["N", "4a", 0.4321, 0.4388, 0.6996], ["O", "4a", 0.0424, 0.3321, 0.8116], ["O", "4a", 0.0559, 0.3864, 0.3635], ["O", "4a", 0.1615, 0.0593, 0.0649], ["O", "4a", 0.1908, 0.2958, 0.2156], ["O", "4a", 0.3361, 0.1312, 0.2678], ["O", "4a", 0.3648, 0.3312, 0.5858], ["O", "4a", 0.4074, 0.5103, 0.8023], ["O", "4a", 0.4879, 0.0118, 0.5952], ["O", "4a", 0.5246, 0.4723, 0.7075]], "relaxed_in": "r²SCAN", "starting_structure": "a calculated one from the Alexandria database"}, "ground_state": {"method": "r²SCAN", "program": "our DFT code", "energy_above_hull_meV_per_atom": 0, "magnetic_order": "none"}, "notes_on_the_results": {"notes": ["The band edges are HSE06's, by our DFT code, 5.3 eV apart. Aligned by the mean electrostatic potential, HSE06's valence-band top lies 0.97 eV below r²SCAN's, and its conduction-band bottom 0.54 eV above r²SCAN's, whose gap is 3.79 eV with the supercell's settings. Unless it is said below, a deep level stays put while those edges move, so its depth changes by that edge's shift.", "The defect's levels aren't settled, since at a charge of +2 a run didn't finish or didn't settle, and at a charge of −2 the whole cell rearranged. Started from the same rearrangement, the perfect supercell gains nothing that matters in PBEsol, so the rearrangement is the defect's own, and reaches too far for this cell.", "The study goes on without counting those runs of the defect, so none of the numbers below is settled. That leaves no calculated state at a charge of +2 and −2, though one there may be stable. It may lie far lower, so any formation energy below may be far too high, and any charge beyond those that were calculated is a guess. As the Fermi level rises through the gap, the defect's charge goes from +1 to 0. (+1/0) lies 1.72 eV above the valence-band top and 3.58 eV below the conduction-band bottom: its hole traps itself on and around one O (one with 1 N neighbour). That comes from the closed shell's own orbital, counted from the band edge, which avoids the self-interaction that spreads such a carrier. This level moves with that edge, so HSE06's shift is no part of its depth. This study doesn't try the perfect crystal, which may trap a hole as deeply by itself.", "At a charge of 0, it has 9 O at 2.43 to 2.61 Å and 3 N at 2.93 Å, where In had 8 O at 2.18 to 2.39 Å and 3 N at 2.72 to 3.01 Å, and lies 0.3 Å off the site. At a charge of +1 the defect has the trapped hole. 51% of its orbital is on one O, with 48% in all on two more O nearby. The first O's bond to N, of 1.23 Å, lengthens by 0.02 Å. At another O, the angle between its two bonds opens from 112° to 121°. Farther out, two O at 4.84 to 5.97 Å move most, by 1.23 to 1.63 Å.", "Formation energy, not settled: 0.39 eV with the Fermi level in mid-gap (−1.33 eV at the valence-band top and 0.39 eV at the conduction-band bottom), with chemical potentials, counted from the elements at 0 K, of −11.00 eV for Pr and −4.63 eV for In, in equilibrium with solid In₂O₃ from the Materials Project and solid Pr(NO₃)₃ (structure by analogy). By these energies the crystal can't form from N₂ and O₂ at 1000 K and 1 bar (−1.03 eV for N and −1.10 eV for O), so the growth that needs the least of those gases is taken, whether or not it is the best. Where the energy is below zero, the defect would form until it had moved the Fermi level. The competing phases have Pr only as trivalent, so a real phase with another valence could raise the defect's least cost.", "At a charge of +1 the defect can capture an electron from the conduction-band bottom, which frees 3.58 eV. Its luminescence isn't settled, since its levels aren't, so these numbers are only for information. The atoms then rearrange, by 16.4 amu^½ Å in mass-weighted distance, and give 1.76 eV to phonons, so the emission peaks at 1.82 eV. Of that relaxation, 0.39 eV is the correction for the cell's size, mostly for the ions' polarisation beyond it. The motion and its forces are only those within the cell. An atom moves by 1.5 Å or more, so that distance is too long if a like site lies nearer. By the forces that set off that motion, the phonons' mean energy is 63 meV, and so the Huang–Rhys factor is 28. That makes the band 0.78 eV wide at half its height in the cold, and 0.86 eV at 300 K. The two states' parabolas cross 0.47 eV up, which is the classical barrier to capture without light. Any error in HSE06's gap passes into these energies.", "At a charge of +2 and −2 at least one starting structure didn't settle, or rearranged the whole cell, and is left out. The 4f electrons of Pr are held in the core, so any band edge, level or trapping that they would bring is left out.", "These further numbers aren't settled. A state at a charge of −2 isn't counted, since the whole cell rearranged. If it is counted, then by r²SCAN's own states, at 0, −1 and −2, without the trapped one, (0/−2) lies 1.09 eV below the conduction-band bottom.", "The remaining notes are on the crystal's structure and ground state.", "The crystal's relaxation moved far from the starting structure."]}, "run_times": {"this_property": ["Our DFT code, r²SCAN single point (26 atoms, 3×3×3 k-mesh): 17 s on 4 vCPUs (AMD EPYC).", "Our DFT code, HSE06 single point with band energies (26 atoms, 16 k-points, bands at 1 k-point): 93 s on 16 vCPUs (AMD EPYC).", "Our DFT code, r²SCAN single point with band energies (26 atoms, 60 k-points, bands at 4 k-points): 12 s on 16 vCPUs (AMD EPYC).", "Our DFT code, r²SCAN DFPT Γ-point phonons, permittivity and Born charges with their ground state (26 atoms, 3×3×3 k-mesh, further k-points of its own for the field's response): 82 s on 16 vCPUs (AMD EPYC).", "pydefect, finite-size charge corrections, 20 runs: 2 to 9 s each on 4 vCPUs, summing to 68 s.", "Its runs, timed or not, include those on the perfect crystal, and any on an element, but not those behind its hull of competing phases."]}}